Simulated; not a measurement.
{"formula": "Hf3Zn", "space_group": "Pm-3m", "property": "orbital make-up of the electronic states", "method": {"name": "r²SCAN, with Löwdin's projections of the states", "program": "our DFT code", "known_error": "In our tests on 61 crystals, our DFT code and VASP agreed within 0.05 eV on a centre and 1 point on a share nine times in ten, but another choice of orbitals often changes a share by 10 to 60% of itself, and typically moves a centre by 0.1 eV, or by 0.3 for an early metal's d and 0.7 for a metal's p."}, "notes": ["Our DFT code projects the states on free atoms' orbitals, made orthogonal by Löwdin's method, and our own script averages over energy, so counts and shares are approximate.", "A shell's centre is the mean energy of the middle 80% of its filled states, over all its element's atoms, and its marks are the means around their 10% and 90% points. Its count includes its share of the bonds, so a formally empty shell has one too.", "In our tests against measurement (in arXiv:1505.05245 and arXiv:2007.11150), r²SCAN put the d states of Zn and Cd 1.6 to 3.2 eV too high.", "Energies are from the Fermi level, and states are counted down to −17 eV. A shell may have gaps between its marks, so its centre is a mean and needn't be a level. Weight in a distant band can pull a mark far out, and the centre too.", "Densities of states are of both spins, and are converged to about 5%, except beside narrow peaks and in dips. Those at the Fermi level are averaged over about 0.1 eV, so beside a steep edge they take in its tail.", "The rest of the states lies in shells that aren't named, such as most elements' outer s, or in no orbital, as between the atoms. Most metals' empty p shells aren't projected on, so their neighbours' counts and shares take in part of that weight.", "These states are calculated without spin–orbit coupling, which would split Hf 5d."], "structure": {"cell": {"a": 4.29}, "sites": [["Hf", "3c", 0, 0.5, 0.5], ["Zn", "1a", 0, 0, 0]], "relaxed_in": "r²SCAN", "starting_structure": "a calculated one from the Alexandria database"}, "values": {"filled_shells": {"Hf 5d": {"electrons_per_atom": 3.3, "centre_eV": -1.55, "lower_mark_eV": -4.1, "upper_mark_eV": -0.3}, "Zn 3d": {"electrons_per_atom": 9.9, "centre_eV": -6.87, "lower_mark_eV": -6.9, "upper_mark_eV": -6.8}}, "states_at_the_fermi_level_per_eV_per_atom": 0.57, "mean_states_per_eV_per_atom_in_ranges_from_the_fermi_level": {"−1.5 to 0 eV": 1.04, "−0.3 to 0 eV": 0.86, "0 to 0.3 eV": 0.76, "0 to 1.5 eV": 0.89}, "shares_at_the_fermi_level_percent": {"Hf 5d": 87, "Zn 3d": 1, "the rest": 12}, "states_at_the_fermi_level_per_eV_per_atom_of_its_element": {"Hf 5d": 0.67, "Zn 3d": 0.012}}, "ground_state": {"method": "r²SCAN", "program": "our DFT code", "energy_above_hull_meV_per_atom": 88, "magnetic_order": "none"}, "notes_on_the_results": {"notes": ["Within 1.5 eV of the Fermi level the density of states, per eV and atom and averaged over about 0.1 eV, is highest (1.52) at −0.65 eV. It stays above half of that from −0.88 to −0.12 eV. Within 1.5 eV of the Fermi level it is lowest (0.45) at +0.55 eV."]}, "run_times": {"this_property": ["Our DFT code, r²SCAN single point with density of states (4 atoms, 8×8×8 k-mesh, 15×15×15 k-mesh for the density of states): 23 s on 4 vCPUs (Intel Xeon)."]}}